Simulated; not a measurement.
{"step": "Ni(tmeda)Cl2* → NiCl2* + tmeda*", "abbreviations": {"tmeda": "tetramethylethylenediamine, C6H16N2"}, "face": "NiAl(110)", "about": "Part of a network of reactions for the thermal atomic layer deposition of NiAl on itself. The slab was cut from the crystal at rev-vdW-DF2's lattice (a = 2.881 Å), and is 6.2 Å thick, with its lowest 50% of atoms held and Al and Ni outermost. In rev-vdW-DF2 it had the lowest surface energy of 8 endings of 5 low-index faces that aren't polar, each in its smallest cell, at chemical potentials midway between those of the film's equilibria with its two neighbouring solids. In rev-vdW-DF2's tests of this slab with Cl, CO and an adatom, a finer k-mesh than the energies' moved an energy of adsorption by up to 0.02 eV (1.2%), a wider cell (where the site was the same) by 0.01 eV (1.1%), and more held layers by 0.04 eV (2.9%), where the percentages are of those energies' mean size.", "method": "Plane-wave PAW DFT in our DFT code. rev-vdW-DF2 made the structures and vibrations, from starts that learned potentials proposed, and r²SCAN+rVV10, optB88-vdW and RPBE are single points on those structures. optB88-vdW is close kin to rev-vdW-DF2, so their agreement shows little, and RPBE has no dispersion, so it binds large fragments too weakly. A star marks what is adsorbed. Each fragment is alone in its cell on a clean face, where a film that grows is crowded and rough. Energies are electronic, with no zero-point energy unless they say so. The slab is Al56Ni56, with its lowest 56 atoms held, in a cell of 1.64 nm² by 25 Å, with a dipole correction. Its k-mesh is 2×2 shifted for structures and 3×3 for energies, which are extrapolated from a Gaussian smearing of 0.2 eV. Each energy had a search for lower electronic states. rev-vdW-DF2's also tested for a magnet, and the other methods have spin only where it found one. Wavenumbers are with the slab held still, so by the reduced mass the stretch of a bond to one of its atoms is too low, by up to about half where that atom is much the lighter. Reactants and products are each at their lowest found, and apart, from runs that aren't among those timed here. For a metal complex that any cycle doses, a whole silane, H2, O2, O3 and N2O, that is only among the forms in which it lands from the gas. Free molecules and solids were relaxed in rev-vdW-DF2 too, in cells and meshes of their own, and each method has one cutoff for them and the slab. Atoms count as bonded within 1.22 times the sum of their covalent radii plus 0.1 Å, and hollows of different stacking aren't told apart.", "search": "The learned potential PET-MAD began 64 scans, and refined the lowest. Another learned potential climbed from 32 copies of the lowest tops. DFT tried 4 of the lowest paths, and a lower one may exist. Moves between sites and conformers are taken to be faster than the step. One calculator jumped between all these structures, which is the likely cause of any warning on its trajectory's energy.", "known_errors": ["Against 15 barriers of small molecules on Ru, Rh, Ir and NiAl, derived from measurements (three are those of functionals that match molecular beams, one of them RPBE), the mean absolute error was 0.41 eV (46% of the mean size) in rev-vdW-DF2, 0.50 (55%) in r²SCAN+rVV10, 0.35 (39%) in optB88-vdW and 0.16 (18%) in RPBE. On average rev-vdW-DF2 put the 7 from the gas 0.56 eV (77%) too low, the 5 splittings on the surface 0.29 eV (31%) too low and the 3 recombinations 0.28 eV (22%) too high. In rev-vdW-DF2, 29 differences between them of over 0.2 eV (0.87 on average) were 58% off, and 86% had the right sign. So rev-vdW-DF2 missed our pass mark (0.2 eV and 25%, with differences under 50% off and 85% right in sign). RPBE met it. Trends between faces are barely tested. No measured case had a halogen, a precursor or a large ligand, or was on Mo or a silicide.", "In all 26 whole reactions that were checked against tabulated enthalpies (of metal halides, carbonyls and RuO₄), all four methods put the way from the gaseous precursor to the film too far uphill, by a mean 1.6 to 1.9 eV a molecule (47% to 57% of the mean size). Their spread doesn't show this error, and how it's shared among the steps is unknown.", "A random 162 steps were searched again on PET-MAD alone, about three times as hard and from another seed. In rev-vdW-DF2 its top was over 0.1 eV lower (about 14% of a typical barrier) in 24, and that much higher in 11. Only 10 of the lower ones were converged saddles that lead to the products, and those were at most 0.5 eV lower.", "As a test of the program alone, VASP made r²SCAN+rVV10 single points on the same structures for 1099 steps of smaller fragments without spin. Its barriers differed from our DFT code's by a mean 0.004 eV (0.6% of their mean size), and by at most 0.03."], "outcome": "On the lowest proposed path DFT couldn't converge this step's saddle, so the barrier is only an estimate, which may be too high or too low. The top is no stationary point: DFT relaxed it with its reacting coordinates held where PET-MAD's path was highest, and with springs on any other bond within the adsorbate that was about to part. Its distances from the slab were held too, as a first relaxation slid away from that point or was otherwise unsound. ", "reaction_energy_eV": {"rev-vdW-DF2": -0.85, "r²SCAN+rVV10": -0.4, "optB88-vdW": -0.79, "RPBE": -0.49, "range": "0.45 eV, 71% of their mean size (0.45 eV without RPBE)", "signs": "agree"}, "in_rev-vdW-DF2": {"apart": {"Ni(tmeda)Cl2*": "Cl to 1 Al and 1 Ni; Cl to 1 Al", "NiCl2*": "Ni to 2 Al and 2 Ni; Cl to 1 Al (×2)", "tmeda*": "N to 1 Al (×2)"}, "at_the_top": {"bonds_to_the_slab_Å": {"Ni1–Al(s)": [2.43], "Cl26–Ni(s)": [2.29], "Cl27–Al(s)": [2.38], "Cl27–Ni(s)": [2.44]}, "own_bonds_Å": {"C2–N6": 1.46, "N6–C7": 1.46, "N6–C11": 1.46, "C11–C14": 1.52, "Ni1–N17": 2.13, "C14–N17": 1.49, "N17–C18": 1.49, "N17–C22": 1.47, "Ni1–Cl26": 2.2, "Ni1–Cl27": 2.48}, "bader_charge_e": -0.8, "bader_charges_e": {"Ni1": 0.34, "C2": 0.31, "N6": -0.97, "C7": 0.34, "C11": 0.34, "C14": 0.3, "N17": -0.94, "C18": 0.29, "C22": 0.29, "Cl26": -0.55, "Cl27": -0.7}, "work_function_eV": {"clean": 4.87, "with_it": 3.64}, "d_band_centre_of_the_bonded_atoms_when_clean_eV": -1.54, "moment_of_the_cell_μB": 0.89, "largest_move_of_a_slab_atom_Å": 0.12, "wavenumbers_cm-1": "10 30 37 54 64 68 77 97 99 114 119 131 164 192 196 206 211 246 252 264 286 295 312 339 359 423 433 453 461 575 767 783 908 938 991 1011 1023 1034 1057 1079 1080 1116 1138 1157 1199 1222 1248 1270 1279 1343 1365 1385 1386 1408 1413 1420 1421 1426 1431 1437 1440 1443 1447 1452 1466 2846 2857 2868 2883 2889 2901 2965 2973 2978 2984 2996 3018 3022 3028 3031 3059", "structure_Å": "Ni1 0.00 0.00 2.38; C2 -1.19 -2.96 3.33; H3 -2.04 -2.61 2.73; H4 -1.53 -3.82 3.96; H5 -0.42 -3.32 2.63; N6 -0.65 -1.88 4.15; C7 0.45 -2.36 4.98; H8 1.22 -2.80 4.33; H9 0.90 -1.53 5.53; H10 0.11 -3.14 5.70; C11 -1.70 -1.22 4.92; H12 -2.47 -1.94 5.26; H13 -1.25 -0.80 5.84; C14 -2.38 -0.12 4.13; H15 -3.15 0.35 4.77; H16 -2.89 -0.52 3.24; N17 -1.44 0.93 3.65; C18 -0.61 1.45 4.77; H19 -0.09 2.35 4.43; H20 -1.26 1.72 5.63; H21 0.14 0.72 5.09; C22 -2.25 2.04 3.14; H23 -1.59 2.81 2.71; H24 -2.85 2.49 3.95; H25 -2.92 1.67 2.35; Cl26 1.92 -1.06 2.17; Cl27 1.04 2.21 1.95; Al(s) -0.30 0.01 -0.03; Ni(s) 2.12 -0.79 -0.10; Al(s) 2.24 1.74 -0.04; Ni(s) -0.21 2.58 -0.12"}}, "notes": ["Ni(tmeda)Cl2* is taken as it lands from the gas, with no full bond from its Ni to the slab. A form with one may be much lower, and may be the one in which it lands on another face.", "Whatever has over nine atoms other than H is in a wider cell than the rest. Each energy is taken against its own cell's clean slab."], "doubts": ["Some of these results are doubtful; see the notes after them."], "notes_on_the_results": {"doubts": ["Each method takes the free molecule at its own lowest spin, with 0 unpaired electrons in rev-vdW-DF2, but 2 in r²SCAN+rVV10 and 2 in RPBE. On the surface they all began from rev-vdW-DF2's spin, so one that favours another may bind it too weakly, by up to several tenths of an eV."]}, "run_times": ["a search for a fragment's poses with the learned potential PET-MAD (139 atoms): 612 s on 16 vCPUs (AMD EPYC).", "a search for a step's saddles with the learned potential PET-MAD (139 atoms): 9,308 s on 16 vCPUs (Intel Xeon).", "rev-vdW-DF2 search for a saddle and its ends in our DFT code, with the learned potential PET-MAD choosing the steps (139 atoms): 25,236 s on 16 vCPUs (Intel Xeon).", "rev-vdW-DF2 relaxation of a slab in our DFT code (112 atoms): 39 s on 16 vCPUs (AMD EPYC).", "rev-vdW-DF2 single point on a slab in our DFT code, with a search for lower electronic states, 2 runs (112 atoms): 30 to 340 s each on 16 vCPUs (AMD EPYC).", "r²SCAN+rVV10 single point on a slab in our DFT code, with a search for lower electronic states (112 atoms): 181 s on 16 vCPUs (AMD EPYC).", "optB88-vdW single point on a slab in our DFT code, with a search for lower electronic states (112 atoms): 49 s on 16 vCPUs (AMD EPYC).", "RPBE single point on a slab in our DFT code, with a search for lower electronic states (112 atoms): 39 s on 16 vCPUs (AMD EPYC).", "searches for saddles and their ends with a learned potential, and not DFT (139 atoms): 21 s on one shared H100.", "rev-vdW-DF2 relaxation of a held top in our DFT code, with the learned potential PET-MAD choosing the steps (139 atoms): 273 s on 16 vCPUs (Intel Xeon).", "rev-vdW-DF2 single point on a slab in our DFT code, with a search for lower electronic states (139 atoms): 641 s on 32 vCPUs (Intel Xeon).", "r²SCAN+rVV10 single point on a slab in our DFT code, with a search for lower electronic states (139 atoms): 329 s on 32 vCPUs (AMD EPYC).", "optB88-vdW single point on a slab in our DFT code, with a search for lower electronic states (139 atoms): 1,330 s on 32 vCPUs (Intel Xeon).", "RPBE single point on a slab in our DFT code, with a search for lower electronic states (139 atoms): 203 s on 32 vCPUs (AMD EPYC).", "rev-vdW-DF2 force constants of an adsorbate by finite differences in our DFT code, 5 runs (139 atoms): 1,897 to 5,178 s each on 16 vCPUs (AMD EPYC, Intel Xeon)."]}